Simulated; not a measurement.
{"molecule": "SiMe3(NMe2)", "what": "How (dimethylamino)trimethylsilane (DMATMS) ionises, takes up an electron and breaks into ions, in the gas", "formula": "C5H15NSi", "ligands": {"Me": "methyl", "NMe2": "dimethylamido"}, "about": "Each species is calculated as one molecule in vacuum, in its lowest form found. Molecules are chosen to fill series, and some have never been made.", "series": ["The ions of MMe3(NMe2), in the gas", "The ions of Si(NMe2)X3, in the gas", "The ions of SiMe3X, in the gas", "The ions of SiMeₙ(NMe2), in the gas", "The ions of SiMe₄₋ₙ(NMe2)ₙ, in the gas", "Ions by the loss of Me from MMe3(NMe2), in the gas", "Ions by the loss of X from Si(NMe2)X3, in the gas", "Ions by the loss of Me from SiMe3X, in the gas", "Ions by the loss of Me from SiMeₙ(NMe2), in the gas", "Ions by the loss of Me from SiMe₄₋ₙ(NMe2)ₙ, in the gas", "Ions by the loss of NMe2 from MMe3(NMe2), in the gas", "Ions by the loss of NMe2 from Si(NMe2)X3, in the gas", "Ions by the loss of X from SiMe3X, in the gas", "Ions by the loss of NMe2 from SiMeₙ(NMe2), in the gas", "Ions by the loss of NMe2 from SiMe₄₋ₙ(NMe2)ₙ, in the gas"], "method": {"program": "PySCF 2.15.1, with density fitting. Our own code converges most of its orbitals, by direct minimisation, moves the atoms, and does some of its sums in a faster order.", "structures": "Relaxed in ωB97X-D3(BJ) and def2-TZVP (def2-SVP on C and H past 12 atoms), with core potentials beyond Kr, and with diffuse s and p functions for an anion. Differences of its forces gave the harmonic vibrations. Hirshfeld's charges and spins rest on spherical, spin-restricted Hartree–Fock atoms in their ground configurations, with fractional fillings.", "search": "A neutral's shapes, conformers and spins were searched with the learned potential OrbMol-v2, and then with DFT. Each ion was relaxed in its likely spins, first in def2-SVP, from the neutral's structure, from forms that the potential proposed and, with up to 8 atoms, from stretched and bent ones. NMe2⁺ also started with a hydrogen moved on to the radical's N, O or S. An ion is given in the lowest form that any start reached, even if its bonds changed. Other isomers weren't searched for, and may lie lower.", "energies": "Differences of single points on those structures, with all electrons and scalar relativity (X2C), in x2c-TZVPPall with diffuse s, p and d functions (on H, x2c-TZVPall with a diffuse s). Each electronic state is the lowest found in ωB97X-D3(BJ), and the other methods start from it. Open shells are unrestricted, and so is a singlet where that was found to lower it. The main method is ωB97M-V, whose VV10 term is added after convergence, and B2GP-PLYP is a double hybrid. Each species has the spin that is lowest in ωB97M-V, unless all three other functionals put another lower. PBE0, and r²SCAN more so, tend to spread a hole or an extra electron too widely, which makes such ions too stable. An anion counts only if it holds its electron, in ωB97M-V and at its own structure, since the energy of one that doesn't depends on the basis.", "CCSD(T)": "On BHandHLYP's determinant of the same state, in x2c-QZVPPall with diffuse s to f functions (on H, x2c-TZVPPall with diffuse s and p). The empty orbitals are cut to the natural ones with fillings over about 10⁻⁴, and MP2 adds the rest. The valence is correlated, with the outer core of groups 1 to 12 and the filled d shell of groups 13 and 14. It isn't extrapolated to a complete basis.", "shared_terms": "Every method's value includes the same spin–orbit shift, from two-component X2C with Boettger's screening, in a split-valence basis, with 30% exact and 70% non-collinear Slater exchange, whose spin part is scaled where a transition metal's spin would otherwise change. In tests that scaling itself lowered a state by up to 0.14 eV (2% of an ionisation energy), and which states had it isn't recorded. The shift can also miss much of a degenerate level's lowering, which matters most in small radicals of heavy metals. Adiabatic values and thresholds are for 0 K, with the same unscaled zero-point energies. Vertical ones have none. An affinity is positive where the anion lies below the neutral.", "neutrals_whose_search_was_refined_in_PBE0-D3(BJ)_in_dft": ["SiMe3(NMe2)", "SiMe2(NMe2)", "CH3", "SiMe3", "NMe2"]}, "checks_against_measurements": ["On 58 measured vertical ionisation energies of main-group molecules (all closed-shell, and mostly halides, hydrides and organics), ωB97M-V is off by a mean of 0.14 eV (1.3%), which passes the limit of 3% that was set beforehand, as do its trends. It had no case like this one, so this counts as unchecked.", "On 34 measured adiabatic ionisation energies of main-group molecules (mostly small hydrides, halides and alkyls, and none of Ga, In, Sn or Zn), ωB97M-V is off by a mean of 0.16 eV (1.6%), which passes the limit of 3% that was set beforehand, as do its trends. It had no case like this one, so this counts as unchecked.", "On 16 measured thresholds of dissociative ionisation (of halomethanes, three hydrides and three carbonyls), ωB97M-V is off by a mean of 0.25 eV (2.1%), which passes the limit of 3% that was set beforehand, as do its trends. It had no case like this one, so this counts as unchecked.", "Vertical affinities and the other thresholds have no check of their own."], "check_of_the_search": "120 of these molecules, of up to 25 atoms, were drawn at random and calculated again from other starts, with twice the search. Of 63 main-group ones, 59 kept their ionisation energies and adiabatic affinity within 0.05 eV (about 0.5% of an ionisation energy), and in 1 a value changed by over 0.2 eV or only one search found the ion. Of 57 with a transition metal, 54 kept their ionisation energies and adiabatic affinity within 0.05 eV (about 0.5% of an ionisation energy), and in none a value changed by over 0.2 eV or only one search found the ion.", "check_in_a_second_code": "Psi4 1.11 repeated ωB97M-V's single points for 56 small molecules drawn at random, from its own first guess and with no search for the electronic state. Of 99 adiabatic ionisation energies and affinities, 88 agree within 0.02 eV (about 0.2% of an ionisation energy, or 1% of an affinity), and 9 differ by over 0.1 eV. In 8 of those Psi4's total energies are the higher, as they would be if it stopped in a higher state. The median difference is 0.3 meV. ", "ionisation": {"vertical_ionisation_energy": {"eV": {"ωB97M-V": 8.06, "PBE0-D3(BJ)": 7.85, "r²SCAN-D4": 7.72, "B2GP-PLYP-D3(BJ)": 8.05, "CCSD(T)": 8.16}, "agreement": "They agree on its sign, and span 0.44 eV (5% of ωB97M-V's).", "of_which_eV": {"spin–orbit": 0.0}}, "adiabatic_ionisation_energy": {"eV": {"ωB97M-V": 7.52, "PBE0-D3(BJ)": 7.34, "r²SCAN-D4": 7.24, "B2GP-PLYP-D3(BJ)": 7.51, "CCSD(T)": 7.63}, "agreement": "They agree on its sign, and span 0.39 eV (5% of ωB97M-V's).", "of_which_eV": {"zero-point": -0.02, "spin–orbit": 0.0}}, "the_ion's_relaxation_from_the_neutral's_structure_in_ωB97M-V_eV": -0.52, "the_orbital_that_is_emptied_in_ωB97M-V": {"percent_on": {"N 2p": 68, "H 1s": 17, "C 2p": 11}, "rms_radius_Å": 1.7, "without_that_electron_it_is_a": "doublet"}}, "attachment": {"notes": ["At the neutral's structure, SiMe3(NMe2)⁻ isn't bound in these calculations, so no vertical affinity is given.", "No form of SiMe3(NMe2)⁻ was found that holds its electron and lies less than 1 eV above SiMe3(NMe2), in ωB97X-D3(BJ) and without zero-point energy."]}, "breaking": {"a_threshold_is": "The least energy that an electron has to bring, for two parts at rest in their lowest forms. An ion can appear later than that, since no barrier or rate of breaking is calculated, and attachment happens only at the molecule's resonances, which aren't calculated either. A negative threshold means that the step gives out energy. To break a bond into neutrals or an ion pair, an electron usually has to excite the molecule first, which can take several eV more than the energy given. Only the breaks that are listed were calculated, and another, such as one within a ligand or the loss of H2 or HX, may need less.", "breaks": [{"parts": [{"species": "SiMe2(NMe2)", "name": "(dimethylamido)dimethylsilicon", "spins": {"SiMe2(NMe2)": "doublet", "SiMe2(NMe2)⁺": "singlet", "SiMe2(NMe2)⁻": "singlet"}, "in_ωB97M-V_eV": {"adiabatic ionisation energy": 5.31, "adiabatic electron affinity": 0.91}}, {"species": "CH3", "name": "methyl radical", "spins": {"CH3": "doublet", "CH3⁺": "singlet", "CH3⁻": "singlet"}, "in_ωB97M-V_eV": {"adiabatic ionisation energy": 9.74, "adiabatic electron affinity": 0.05}}], "thresholds": [{"bond dissociation energy at 0 K": "SiMe3(NMe2) → SiMe2(NMe2) + CH3", "eV": {"ωB97M-V": 3.94, "PBE0-D3(BJ)": 3.7, "r²SCAN-D4": 3.52, "B2GP-PLYP-D3(BJ)": 3.77, "CCSD(T)": 3.86}, "agreement": "They agree on its sign, and span 0.42 eV (11% of ωB97M-V's).", "of_which_eV": {"zero-point": -0.2, "spin–orbit": 0.0}}, {"dissociative ionisation": "e⁻ + SiMe3(NMe2) → SiMe2(NMe2)⁺ + CH3 + 2 e⁻", "eV": {"ωB97M-V": 9.25, "PBE0-D3(BJ)": 9.18, "r²SCAN-D4": 9.04, "B2GP-PLYP-D3(BJ)": 9.13, "CCSD(T)": 9.29}, "agreement": "They agree on its sign, and span 0.25 eV (3% of ωB97M-V's).", "of_which_eV": {"zero-point": -0.16, "spin–orbit": 0.0}, "dissociation_energy_of_SiMe3(NMe2)⁺_into_these_in_ωB97M-V_eV": 1.73}, {"dissociative ionisation": "e⁻ + SiMe3(NMe2) → SiMe2(NMe2) + CH3⁺ + 2 e⁻", "eV": {"ωB97M-V": 13.67, "PBE0-D3(BJ)": 13.69, "r²SCAN-D4": 13.67, "B2GP-PLYP-D3(BJ)": 13.54, "CCSD(T)": 13.66}, "agreement": "They agree on its sign, and span 0.15 eV (1% of ωB97M-V's).", "of_which_eV": {"zero-point": -0.16, "spin–orbit": 0.0}, "dissociation_energy_of_SiMe3(NMe2)⁺_into_these_in_ωB97M-V_eV": 6.15}, {"dissociative attachment": "e⁻ + SiMe3(NMe2) → SiMe2(NMe2)⁻ + CH3", "eV": {"ωB97M-V": 3.03, "PBE0-D3(BJ)": 3.0, "r²SCAN-D4": 2.86, "B2GP-PLYP-D3(BJ)": 3.02, "CCSD(T)": 2.97}, "agreement": "They agree on its sign, and span 0.17 eV (6% of ωB97M-V's).", "of_which_eV": {"zero-point": -0.29, "spin–orbit": 0.0}}, {"dissociative attachment": "e⁻ + SiMe3(NMe2) → SiMe2(NMe2) + CH3⁻", "eV": {"ωB97M-V": 3.89, "PBE0-D3(BJ)": 3.77, "r²SCAN-D4": 3.65, "B2GP-PLYP-D3(BJ)": 3.82, "CCSD(T)": 3.8}, "agreement": "They agree on its sign, and span 0.24 eV (6% of ωB97M-V's).", "of_which_eV": {"zero-point": -0.23, "spin–orbit": 0.0}}, {"ion pair": "e⁻ + SiMe3(NMe2) → SiMe2(NMe2)⁺ + CH3⁻ + e⁻", "eV": {"ωB97M-V": 9.2, "PBE0-D3(BJ)": 9.26, "r²SCAN-D4": 9.17, "B2GP-PLYP-D3(BJ)": 9.18, "CCSD(T)": 9.24}, "agreement": "They agree on its sign, and span 0.09 eV (1% of ωB97M-V's).", "of_which_eV": {"zero-point": -0.19, "spin–orbit": 0.0}}]}, {"parts": [{"species": "SiMe3", "name": "trimethylsilyl radical", "spins": {"SiMe3": "doublet", "SiMe3⁺": "singlet", "SiMe3⁻": "singlet"}, "in_ωB97M-V_eV": {"adiabatic ionisation energy": 6.05, "adiabatic electron affinity": 0.92}}, {"species": "NMe2", "name": "dimethylaminyl radical", "spins": {"NMe2": "doublet", "NMe2⁺": "singlet", "NMe2⁻": "singlet"}, "in_ωB97M-V_eV": {"adiabatic ionisation energy, to NMe2⁺ (rearranged)": 5.76, "adiabatic electron affinity": 0.47}, "notes": ["NMe2⁺ has 1 stretched or broken C–H bond (1.97 Å) and 1 new N–H contact at a bonding distance (1.02 Å).", "In the search's def2-SVP, the lowest form with the neutral's bonds is a triplet 3.2 eV higher, which may not be a minimum."]}], "thresholds": [{"bond dissociation energy at 0 K": "SiMe3(NMe2) → SiMe3 + NMe2", "eV": {"ωB97M-V": 4.13, "PBE0-D3(BJ)": 3.83, "r²SCAN-D4": 3.7, "B2GP-PLYP-D3(BJ)": 4.04, "CCSD(T)": 4.12}, "agreement": "They agree on its sign, and span 0.43 eV (10% of ωB97M-V's).", "of_which_eV": {"zero-point": -0.17, "spin–orbit": 0.0}}, {"dissociative ionisation": "e⁻ + SiMe3(NMe2) → SiMe3⁺ + NMe2 + 2 e⁻", "eV": {"ωB97M-V": 10.18, "PBE0-D3(BJ)": 10.07, "r²SCAN-D4": 9.99, "B2GP-PLYP-D3(BJ)": 10.21, "CCSD(T)": 10.38}, "agreement": "They agree on its sign, and span 0.39 eV (4% of ωB97M-V's).", "of_which_eV": {"zero-point": -0.19, "spin–orbit": 0.0}, "dissociation_energy_of_SiMe3(NMe2)⁺_into_these_in_ωB97M-V_eV": 2.66}, {"dissociative ionisation": "e⁻ + SiMe3(NMe2) → SiMe3 + NMe2⁺ (rearranged) + 2 e⁻", "eV": {"ωB97M-V": 9.89, "PBE0-D3(BJ)": 9.72, "r²SCAN-D4": 9.69, "B2GP-PLYP-D3(BJ)": 9.77, "CCSD(T)": 9.86}, "agreement": "They agree on its sign, and span 0.20 eV (2% of ωB97M-V's).", "of_which_eV": {"zero-point": -0.02, "spin–orbit": 0.0}, "dissociation_energy_of_SiMe3(NMe2)⁺_into_these_in_ωB97M-V_eV": 2.37}, {"dissociative attachment": "e⁻ + SiMe3(NMe2) → SiMe3⁻ + NMe2", "eV": {"ωB97M-V": 3.21, "PBE0-D3(BJ)": 3.12, "r²SCAN-D4": 3.01, "B2GP-PLYP-D3(BJ)": 3.27, "CCSD(T)": 3.21}, "agreement": "They agree on its sign, and span 0.26 eV (8% of ωB97M-V's).", "of_which_eV": {"zero-point": -0.23, "spin–orbit": 0.0}}, {"dissociative attachment": "e⁻ + SiMe3(NMe2) → SiMe3 + NMe2⁻", "eV": {"ωB97M-V": 3.67, "PBE0-D3(BJ)": 3.43, "r²SCAN-D4": 3.3, "B2GP-PLYP-D3(BJ)": 3.58, "CCSD(T)": 3.61}, "agreement": "They agree on its sign, and span 0.37 eV (10% of ωB97M-V's).", "of_which_eV": {"zero-point": -0.25, "spin–orbit": 0.0}}, {"ion pair": "e⁻ + SiMe3(NMe2) → SiMe3⁻ + NMe2⁺ (rearranged) + e⁻", "eV": {"ωB97M-V": 8.97, "PBE0-D3(BJ)": 9.01, "r²SCAN-D4": 9.0, "B2GP-PLYP-D3(BJ)": 9.0, "CCSD(T)": 8.94}, "agreement": "They agree on its sign, and span 0.07 eV (1% of ωB97M-V's).", "of_which_eV": {"zero-point": -0.08, "spin–orbit": 0.0}}]}], "notes": ["In ωB97M-V the lowest dissociative ionisation here is e⁻ + SiMe3(NMe2) → SiMe2(NMe2)⁺ + CH3 + 2 e⁻, at 9.25 eV. It's the lowest in the other methods too.", "In ωB97M-V the lowest dissociative attachment here is e⁻ + SiMe3(NMe2) → SiMe2(NMe2)⁻ + CH3, at 3.03 eV. It's the lowest in the other methods too."]}, "structures": [{"species": "SiMe3(NMe2)", "spin": "singlet", "in_ωB97X-D3(BJ)": {"parts": [{"part": "Si", "count": 1, "Hirshfeld_charge_e": 0.41}, {"part": "Me", "count": 3, "distances_Å": {"Si–C": 1.872}, "Hirshfeld_charge_e": -0.09}, {"part": "NMe2", "count": 1, "distances_Å": {"Si–N": 1.737}, "Hirshfeld_charge_e": -0.12}], "angles_degrees": {"C–Si–C": [109, 110], "C–Si–N": [109, 112]}, "zero_point_energy_eV": 5.29, "atoms_Å": "Si 0.000 0.000 0.000; C 1.226 -1.232 -0.695; H 2.179 -0.721 -0.907; H 1.428 -2.044 0.021; H 0.881 -1.682 -1.639; C 0.758 0.889 1.462; H 1.731 1.314 1.169; H 0.928 0.201 2.305; H 0.132 1.722 1.819; C -0.399 1.264 -1.330; H -0.845 0.781 -2.215; H -1.117 2.015 -0.961; H 0.506 1.799 -1.661; C -2.029 -1.835 -0.342; N -1.415 -0.854 0.533; C -2.389 -0.178 1.368; H -1.265 -2.360 -0.934; H -2.758 -1.386 -1.049; H -2.570 -2.596 0.248; H -2.939 -0.907 1.991; H -3.142 0.387 0.780; H -1.893 0.528 2.049"}}, {"species": "SiMe3(NMe2)⁺", "spin": "doublet", "⟨S²⟩_in_ωB97M-V": 0.75, "starts_relaxed": {"by the learned potential": 24, "by DFT": 2}, "in_ωB97X-D3(BJ)": {"parts": [{"part": "Si", "count": 1, "Hirshfeld_charge_e": 0.47, "Hirshfeld_spin": 0.03}, {"part": "Me", "count": 3, "distances_Å": {"Si–C": 1.847}, "Hirshfeld_charge_e": 0.0, "Hirshfeld_spin": 0.0}, {"part": "NMe2", "count": 1, "distances_Å": {"Si–N": 1.868}, "Hirshfeld_charge_e": 0.54, "Hirshfeld_spin": 0.92}], "angles_degrees": {"C–Si–C": [114, 115], "C–Si–N": [103, 104, 106]}, "zero_point_energy_eV": 5.265, "atoms_Å": "Si 0.000 0.000 0.000; C 0.987 -1.312 -0.847; H 1.940 -0.862 -1.170; H 1.238 -2.153 -0.182; H 0.493 -1.703 -1.750; C 0.689 0.529 1.634; H 1.674 0.991 1.455; H 0.845 -0.325 2.311; H 0.065 1.278 2.143; C -0.512 1.391 -1.111; H -1.027 1.028 -2.014; H -1.154 2.128 -0.607; H 0.399 1.919 -1.441; C -1.979 -2.136 0.044; N -1.630 -0.796 0.446; C -2.625 -0.044 1.168; H -1.128 -2.812 0.213; H -2.172 -2.129 -1.046; H -2.876 -2.495 0.566; H -2.816 -0.542 2.137; H -3.574 -0.053 0.605; H -2.295 0.987 1.341"}}], "run_times": ["ωB97X-D3(BJ) relaxations of a neutral species, with its vibrations, and its single points in four functionals and with spin–orbit coupling, and its ions at that structure, its Hartree–Fock orbitals and its dipole in small fields, in PySCF, 2 runs (18 to 22 atoms): 942 to 948 s each on 8 vCPUs (AMD EPYC).", "CCSD(T) in a quadruple-zeta basis, in PySCF, 9 runs (18 to 22 atoms): 258 to 6,015 s each on 16 vCPUs (AMD EPYC, Intel Xeon).", "search over the ions' shapes, conformers and spins, with the learned potential OrbMol-v2, 5 runs (4 to 22 atoms): 24 to 109 s each on 4 vCPUs (AMD EPYC).", "ωB97X-D3(BJ) relaxations of a cation, with its vibrations, and its single points in four functionals and with spin–orbit coupling, in PySCF, 2 runs (18 to 22 atoms): 275 to 1,096 s each on 8 vCPUs (AMD EPYC).", "ωB97X-D3(BJ) relaxations of an anion, in PySCF (22 atoms): 240 s on 8 vCPUs (Intel Xeon).", "ωB97X-D3(BJ) relaxations of an anion, with its vibrations, and its single points in four functionals and with spin–orbit coupling, in PySCF (18 atoms): 486 s on 8 vCPUs (AMD EPYC).", "ωB97X-D3(BJ) relaxations of a neutral species, with its vibrations, and its single points in four functionals and with spin–orbit coupling, and its ions at that structure, its Hartree–Fock orbitals and its dipole in small fields, in PySCF, 3 runs (4 to 13 atoms): 35 to 498 s each on 4 vCPUs (AMD EPYC).", "CCSD(T) in a quadruple-zeta basis, in PySCF, 6 runs (4 to 9 atoms): 9 to 250 s each on 4 vCPUs (AMD EPYC, Intel Xeon).", "ωB97X-D3(BJ) relaxations of a cation, with its vibrations, and its single points in four functionals and with spin–orbit coupling, in PySCF, 3 runs (4 to 13 atoms): 17 to 216 s each on 4 vCPUs (AMD EPYC, Intel Xeon).", "ωB97X-D3(BJ) relaxations of an anion, with its vibrations, and its single points in four functionals and with spin–orbit coupling, in PySCF, 3 runs (4 to 13 atoms): 29 to 260 s each on 4 vCPUs (AMD EPYC).", "CCSD(T) in a quadruple-zeta basis, in PySCF, 3 runs (13 atoms): 74 to 508 s each on 8 vCPUs (AMD EPYC)."]}